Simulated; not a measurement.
{"formula": "NaCN2H", "space_group": "Pbcm", "property": "relaxed structure and formation energy", "method": {"name": "r²SCAN", "program": "dft", "known_error": "On compounds other than oxides and halides in our tests, it missed measured formation enthalpies by 0.06 eV per atom and volumes by 1.6% on average. Its competing phases and elements may have used any of our builds. Put on one zero, their energies agreed within 0.13 meV per atom in nine of ten, but about one magnetic run in fifty ended in another state."}, "notes": ["A learned potential took the relaxation's first steps, and DFT finished it. No distortion of lower symmetry was looked for, except any that an order of spins or orbitals brings, so the crystal may be unstable against one.", "The hull is built from a list of measured and predicted phases of these elements, in the same method. Most of those were relaxed by a learned potential and then loosely by DFT, which in a few left the potential's cell as it was.", "The formation energy leaves out zero-point energy, which matters with so much hydrogen, and in our tests those of compounds rich in N–H bonds lay 0.06 to 0.19 eV per atom below their measured enthalpies.", "An organic compound can lie far above the hull and still keep, since its bonds change only over high barriers.", "A label such as N1 counts that element's sites, in the structure's order.", "The formation energy is relative to bcc Na, graphite, N₂ molecules and H₂ molecules.", "Our list of phases has no other structure of this formula, so none was compared.", "The gap in r²SCAN is typically 20 to 30% too narrow, by our tests."], "values": {"formation_energy_eV_per_atom": -0.349, "energy_above_hull_meV_per_atom": 41, "cohesive_energy_eV_per_atom": 4.47, "band_gap_eV": 4.68, "gap_is_direct": true, "least_direct_gap_eV": 4.68, "density_g_per_cm3": 1.84, "volume_Å3_per_atom": 11.56, "magnetic_order": "none", "dimensions_of_bonding": 3, "is_polar": false, "nearest_neighbours_Å": {"N–H": 1.02, "C–N": 1.19, "Na–N": 2.48}, "neighbours": {"Na": "6 N (2 at 2.48, 2 at 2.50 and 2 at 2.61 Å) [NaN₆ octahedron, angles 76 to 104°]", "C": "2 N at 1.19 and 1.27 Å (176° apart)", "N1": "1 H at 1.02 Å, 1 C at 1.27 Å and 2 Na at 2.50 Å", "N2": "1 C at 1.19 Å and 4 Na (2 at 2.48 and 2 at 2.61 Å)", "H": "1 N at 1.02 Å, facing 1 N at 2.46 Å (N–H···N 166°)"}, "shortest_distances_of_other_pairs_Å": {"Na–Na": 3.21}, "lowest_mixture_of_other_formulas": [{"formula": "C3H6N6", "space_group": "P2_1/c", "share_of_atoms": 0.5, "formation_energy_eV_per_atom": -0.2}, {"formula": "Na2CN2", "space_group": "C2/m", "share_of_atoms": 0.5, "formation_energy_eV_per_atom": -0.58, "structure_is_from": "the Materials Project"}], "energy_above_that_mixture_meV_per_atom": 41}, "measured": ["Measured at an unlisted temperature: a = 3.531 Å, b = 10.358 Å and c = 6.486 Å (Journal of Chemical Research (Synopsis), page 432, 1978; COD 1534216). The relaxed volume is 2.6% smaller. In the measured cell, the relaxed fractional coordinates put every atom but H within 0.06 Å of its measured place, and every H within 0.13 Å. A measured place of H is often rough, above all where it was found with X-rays, which hardly see H and put it too near the atom that it is bonded to.", "Measured: volume 11.86 Å³/atom (diffraction)."], "structure": {"cell": {"a": 3.461, "b": 10.395, "c": 6.424}, "sites": [["Na", "4c", 0.2326, 0.25, 0], ["C", "4d", 0.1964, 0.5494, 0.25], ["N", "4d", 0.119, 0.4299, 0.25], ["N", "4d", 0.2946, 0.6593, 0.25], ["H", "4d", 0.1712, 0.9133, 0.25]], "relaxed_in": "r²SCAN", "before_relaxation": {"source": "a measured one from the Crystallography Open Database", "space_group": "Pbcm", "cell": {"a": 3.531, "b": 10.358, "c": 6.486}, "sites": [["Na", "4c", 0.2378, 0.25, 0], ["C", "4d", 0.2009, 0.5462, 0.25], ["N", "4d", 0.113, 0.4264, 0.25], ["N", "4d", 0.3033, 0.655, 0.25], ["H", "4d", 0.14, 0.92, 0.25]]}}, "notes_on_the_results": {"notes": ["Through its 6 N, Na shares faces with 2 Na, edges with 2 Na, and corners with 4 Na (Na–N–Na 136°). That count leaves out C.", "The relaxed crystal is itself among the listed phases, one from the Materials Project, and the Materials Project or the COD lists a sample in its space group.", "No moments survive from a start with parallel spins.", "The band gap is direct, at Γ."]}, "run_times": {"relaxation_and_ground_state": ["r²SCAN single point, 2 runs (20 atoms): 10 s (48 k-points, spin-polarised) and 16 s (162 k-points) on 4 vCPUs (AMD EPYC).", "r²SCAN relaxation (20 atoms, 48 k-points, 6 steps): 9 s on 16 vCPUs (AMD EPYC).", "r²SCAN single point with band energies (20 atoms, 48 k-points, bands at 77 k-points): 8 s on 16 vCPUs (AMD EPYC).", "r²SCAN single point with band energies (20 atoms, 48 k-points, bands at 4 k-points): 7 s on 4 vCPUs (AMD EPYC).", "Together these used 6.7 vCPU-minutes."]}}